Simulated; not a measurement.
{"formula": "AgCu2SbTe4", "space_group": "I-42m", "property": "Bader charges", "method": {"name": "r²SCAN+rVV10, with Bader's analysis of the density", "program": "our DFT code", "known_error": "In our tests on over 100 crystals, our DFT code's and VASP's mean charges of an element differed by 0.01 e in the median, and by about 0.3 e at most, in perchlorates, where our DFT code's match a calculation with all the electrons."}, "notes": ["A Bader charge is not an oxidation state: in a salt it's usually smaller, and in an alloy it also counts how the atoms share the space.", "Our own script averages the atoms' charges, and gives any maximum of the density on a bond between two like atoms of a non-metal or metalloid to those atoms.", "Electrons between the atoms, as in an electride, count as an atom's unless the density has a maximum there.", "The values leave out spin–orbit coupling.", "The remaining notes are on the crystal's structure and ground state.", "r²SCAN+rVV10 puts Cu's and Ag's filled d levels too high, so such a compound's gap is typically 0.6 to 1.1 eV too narrow, and can close."], "structure": {"cell": {"a": 6.182, "c": 12.149}, "sites": [["Ag", "2a", 0, 0, 0], ["Cu", "4d", 0, 0.5, 0.25], ["Sb", "2b", 0, 0, 0.5], ["Te", "8i", 0.2465, 0.2465, 0.1418]], "relaxed_in": "r²SCAN+rVV10", "starting_structure": "a calculated one from the Alexandria database"}, "values": {"mean_charges_e": {"Ag": 0.11, "Cu": 0.21, "Sb": 0.5, "Te": -0.26}, "mean_basin_volumes_Å3": {"Ag": 24.8, "Cu": 16.9, "Sb": 29.7, "Te": 36.0}}, "ground_state": {"method": "r²SCAN+rVV10", "program": "our DFT code", "energy_above_hull_meV_per_atom": 43, "magnetic_order": "none"}, "run_times": {"this_property": ["Our DFT code, r²SCAN+rVV10 single point with Bader charges (8 atoms, 392 k-points): 48 s on 4 vCPUs (Intel Xeon)."]}}